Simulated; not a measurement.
{"formula": "Sr2AgAu2", "space_group": "Immm", "property": "plasma frequency and Fermi velocity", "method": {"name": "r²SCAN", "program": "The DFT code and BoltzTraP2 26.3.1", "known_error": "In our tests on 28 metals, its plasma frequencies missed the measured ones by 13% in the median and were mostly too high, most of all in the magnets Fe and FeSn, at 1.7 and 2.6 times the measured."}, "notes": ["BoltzTraP2 interpolated the bands from 4858 irreducible k-points. The sums over the Fermi surface are at 300 K, without spin–orbit coupling. The plasma frequency is Drude's, unscreened. All electrons are taken to have one mean free path λ, which isn't calculated. Correlations that make electrons heavier are left out."], "structure": {"cell": {"a": 4.429, "b": 6.716, "c": 8.937}, "sites": [["Sr", "4i", 0, 0, 0.2889], ["Ag", "2b", 0, 0.5, 0.5], ["Au", "4g", 0, 0.2843, 0]], "relaxed_in": "r²SCAN", "starting_structure": "a calculated one from the Open Quantum Materials Database"}, "values": {"plasma_frequency_eV": 4.49, "rms_fermi_velocity_1e5_m_per_s": 6.86, "resistivity_times_mean_free_path_1e-16_ohm_m2": 18.1, "lowest_plasma_frequency_eV": 3.58, "highest_plasma_frequency_eV": 5.44, "resistivity_times_mean_free_path_along_best_axis_1e-16_ohm_m2": 12.5, "resistivity_times_mean_free_path_along_worst_axis_1e-16_ohm_m2": 28.6}, "ground_state": {"method": "r²SCAN", "program": "dft", "energy_above_hull_meV_per_atom": 33, "magnetic_order": "none"}, "notes_on_the_results": {"notes": ["The plasma frequency is 5.44 eV along b, 4.24 along a and 3.58 along c, with a root mean square of 4.49. On their own k-mesh, these sums have 0.44 states per eV and atom at the Fermi level.", "The resistivity times λ is 12.5 × 10⁻¹⁶ Ω m² along b, 19.7 along a and 28.6 along c, with a harmonic mean of 18.1.", "The remaining notes are on the crystal's structure and ground state.", "The crystal's relaxation began in space group C2/m with 5 atoms in the primitive cell, and ended within 0.03 Å of the higher symmetry of space group Immm.", "Another structure of this formula, one from Alexandria in space group C2/m, lies 14 meV per atom below the crystal."]}, "run_times": {"this_property": ["r²SCAN single point with band energies, 2 runs (5 atoms, 360 k-points): 18 s (bands at 106 k-points) and 28 s (bands at 244 k-points) on 4 vCPUs (AMD EPYC).", "r²SCAN single point with band energies, 9 runs (5 atoms, 360 k-points): from 8 s (bands at 320 k-points) to 20 s (bands at 1,620 k-points) on 16 vCPUs (AMD EPYC), summing to 1.9 min.", "BoltzTraP2, band interpolation and Boltzmann transport, 4 runs (5 atoms, 4 bands): from 9 s (106 irreducible k-points) to 18 s (1,718 irreducible k-points) on 4 vCPUs, summing to 46 s.", "BoltzTraP2, band interpolation and Boltzmann transport (5 atoms, 4 bands, 4,858 irreducible k-points): 61 s on 32 vCPUs (AMD EPYC).", "Together these used 70 vCPU-minutes."]}}